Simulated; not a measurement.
{"film": "amorphous Ga–Zn oxide (Ga:Zn = 5:1)", "defect": "an oxygen vacancy", "method": "Plane-wave PAW DFT in VASP 6.6.1, with the potentials In_d, Ga_d_GW, Zn, O and H, at 450 eV, in a periodic amorphous cell of about 72 metal atoms, made self-consistent at the one k-point (¼, ¼, ¼). Each run begins with a rough one in PBEsol, which in a charged cell gives a BRMIX warning, as it starts from neutral atoms. Every run is a single point at a structure that r²SCAN relaxed in our DFT code, in a cell that a learned potential had quenched. A defect's structure is a minimum from a search about one site. It needn't be the lowest there, nor its charge the stable one. The cell has one defect for about 100 O, and a uniform background cancels any charge. Its O are matched to the perfect film's by the least movement, which also names any vacant site, and a distance from the defect is from the nearest of that site and its H. r²SCAN and LAK are meta-GGAs, and HSE06 is a screened hybrid. A quadrupole coupling, as NMR sees it, is C_Q = eQV_zz/h, where V_zz is the largest principal value in size of the electric field gradient at the nucleus, with the atoms at rest and no spin. η is that tensor's asymmetry, from 0 to 1, and near 1 the sign of C_Q means little. Q is 2.85783 for ²H, −25.58 for ¹⁷O, 772 for ¹¹⁵In, 107 for ⁷¹Ga and 122 for ⁶⁷Zn, in mb (Pyykkö, Mol. Phys. 116, 1328, 2018), the last good to 8%. The cores are frozen, so their polarisation is left out. The atoms described are any H, any hydroxyl's O, the nearest metal to any H on metal and, where electrons are trapped, the nearby metal or pair of metals whose spheres gain most s electrons in r²SCAN. Beside an H, those must also match the metals that hold the electrons in our DFT code. If that leaves no O or no metal, the most changed one is added, which is that within 4 Å whose 1s level the defect moves most, up or down. In, Ga and Zn count as bonded to O within 2.65, 2.35 and 2.5 Å, and to H within 2.45, 2.2 and 2.25, and H to O within 1.3.", "film's_making": "The film is modelled by 8 cubic, periodic and stoichiometric cells of 174 atoms, with no surface and no hydrogen of their own. A learned potential cooled each from a melt, at 10 K/ps from 1,900 to 700 K, at no pressure. r²SCAN relaxed the cells to zero pressure, though a cube keeps a shear stress of about 1 GPa, and aged them: it put a vacancy (neutral, and +2) or a proton at each O, or a hydride beside each metal atom, relaxed, undid that and relaxed again, and kept any form that was over 0.04 eV lower with no O–O or metal–metal bond. A wider search can still find lower ones. A sputtered or ALD film isn't made so, and its structure may differ.", "known_errors": "Against PySCF's r²SCAN with all electrons in 11 small molecules, the gradients at In, Ga and Zn were on average 10 to 12% too small with the usual potentials, and 2 to 4% with semicore ones, which free the next s and p shells. With either they were about 4% too small at O, and 3% too large at H. In four cells of amorphous InGaZnO₄, semicore potentials raised In's by 10%, Ga's by 9% and Zn's by 4%. No value here is corrected for that. In five defects' cells with the usual potentials, a cutoff of 600 eV or four k-points moved an element's in r²SCAN by under 1% on average. No larger cell was tried, and no second code has repeated a film.", "lab_check": "Against seven measured couplings of Zn, Ga and O in crystalline oxides and hydroxides, r²SCAN's median miss was 20%, which misses our bar of 15%, LAK's 20% and HSE06's 18%. r²SCAN's were 20 to 26% too small at three Ga, 43% at the one Zn, and up to 17% too large at three O. With semicore potentials, which we tried afterwards, its median miss was 18%. We found none at In or H, or in a film.", "series": "Quadrupole couplings: oxygen vacancies in amorphous Ga–Zn oxide (Ga:Zn = 5:1)", "cell": {"name": "cell 2, site 108", "atoms_with_no_defect": "Ga60 Zn12 O102", "side_Å": 12.89, "film's_density_g/cm³": 5.2}, "charge": "+2", "metals_about_the_vacant_site_in_the_perfect_film": "Ga3Zn", "atoms_within_4_Å_of_the_defect_or_described_below,_by_their_numbers_in_this_cell,_xyz_in_Å": "the vacant site: 0.00 0.00 0.00; Ga 8: -0.91 0.42 -1.64; O 85: -0.47 1.93 -0.70; Zn 67: 2.14 -0.87 0.49; O 133: 0.80 -2.19 -0.40; Ga 51: -0.23 2.09 1.12; O 157: -2.31 -0.27 -0.60; Ga 20: -2.14 -0.58 1.25; O 119: -1.50 0.97 1.97; O 89: 1.54 1.81 1.52; O 135: 1.50 -0.75 2.30; O 123: -1.03 -1.90 1.89; O 104: -0.74 -1.39 -2.52; O 142: 2.92 -0.06 -1.09; Ga 38: -0.35 -3.14 0.70; Ga 42: 0.64 -2.61 -2.17; O 153: -0.94 1.03 -3.36; Ga 12: 0.28 -1.72 3.25; Ga 10: 2.24 0.72 3.15", "about_this_form": ["A wider search in r²SCAN has since found a lower form at this site and charge."], "nuclei": [{"nucleus": "¹⁷O of atom 104", "is": "the most changed O within 4 Å", "neighbours_(and_how_many_O_each_metal_has)": "Ga at 1.85 Å (4 O), Ga at 1.87 Å (4 O), Ga at 2.03 Å (4 O)", "from_the_defect_Å": 2.97, "in_the_perfect_film": "Ga at 1.77 Å (4 O), Ga at 1.79 Å (4 O)", "moved_from_there_Å": 1.01, "in_the_perfect_film_in_r²SCAN": {"C_Q_MHz": -5.08, "η": 0.83}, "C_Q_MHz": {"r²SCAN": 5.66, "LAK": 5.32, "HSE06": 5.8}, "η": {"r²SCAN": 0.05, "LAK": 0.04, "HSE06": 0.07}}, {"nucleus": "⁷¹Ga of atom 8", "is": "the most changed metal within 4 Å", "neighbours": "O at 1.82, 1.83, 1.88 and 2.03 Å; nearest metal Ga at 2.73 Å", "from_the_defect_Å": 1.92, "in_the_perfect_film": "O at 1.77, 1.84, 1.86 and 1.88 Å; nearest metal Ga at 2.70 Å", "moved_from_there_Å": 0.37, "in_the_perfect_film_in_r²SCAN": {"C_Q_MHz": -24.7, "η": 0.97}, "C_Q_MHz": {"r²SCAN": 40.9, "LAK": 40.8, "HSE06": 42.5}, "η": {"r²SCAN": 0.26, "LAK": 0.25, "HSE06": 0.26}}], "other_atoms_within_4_Å": {"columns": "the atom (and its neighbours), its distance from the defect in Å, C_Q in MHz in the perfect film in r²SCAN, the same here in r²SCAN, LAK and HSE06, and η here in r²SCAN", "rows": ["O 85 (Ga2Zn) 2.11 4.12 5.99 5.63 6.17 0.65", "Zn 67 (4 O, was 5 O) 2.36 11.1 -27.0 -27.3 -28.2 0.10", "O 133 (Ga2Zn) 2.36 5.04 5.07 4.74 5.26 0.26", "Ga 51 (4 O) 2.39 24.4 -13.4 -13.4 -13.8 0.51", "O 157 (Ga3) 2.40 5.15 6.54 6.13 6.71 0.19", "Ga 20 (4 O, was 5 O) 2.54 -17.2 24.0 23.8 24.5 0.57", "O 119 (Ga3) 2.65 5.24 6.19 5.79 6.40 0.65", "O 89 (Ga3) 2.82 6.04 5.26 4.93 5.44 0.41", "O 135 (Ga2Zn) 2.84 5.67 5.73 5.36 5.91 0.26", "O 123 (Ga3) 2.87 4.11 4.56 4.28 4.72 0.60", "O 142 (Ga2Zn) 3.12 5.53 5.41 4.98 5.63 0.55", "Ga 38 (4 O, was 5 O) 3.23 -24.2 -18.8 -18.8 -19.7 0.65", "Ga 42 (4 O) 3.45 -14.8 13.3 13.2 13.7 0.71", "O 153 (Ga2Zn) 3.64 5.12 3.71 3.46 3.80 0.73", "Ga 12 (4 O, was 5 O) 3.69 -19.3 -15.8 -15.9 -16.4 0.81", "Ga 10 (5 O) 3.93 -23.5 -27.0 -27.3 -28.1 0.27"]}, "run_times": ["r²SCAN ground state, with core levels and field gradients, in VASP, 2 runs (173 to 174 atoms): 493 to 684 s each on 16 vCPUs (AMD EPYC, Intel Xeon).", "LAK ground state, with core levels and field gradients, in VASP (173 atoms): 869 s on 16 vCPUs (Intel Xeon).", "HSE06 ground state, with core levels and field gradients, in VASP (173 atoms): 4,464 s on 16 vCPUs (AMD EPYC)."]}